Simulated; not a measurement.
{"formula": "AgTeF6", "space_group": "Fm-3m", "property": "relaxed structure and formation energy", "method": {"name": "r²SCAN", "program": "our DFT code", "known_error": "On oxides and halides in our tests, it missed measured formation enthalpies by 0.07 eV per atom and volumes by 1% on average. Its competing phases and elements may have used any of our builds. Put on one zero, their energies agreed within 0.13 meV per atom in nine of ten, but about one magnetic run in fifty ended in another state."}, "notes": ["The values with spin–orbit coupling rest on a further run, with no atom moved. All the others leave it out. In our tests on six compounds, our DFT code and VASP differed by 0.01 eV per atom on average in the coupling's effect on the formation energy.", "The hull is built from a list of measured and predicted phases of these elements, in the same method. Most of those were relaxed by a learned potential and then loosely by DFT, which in a few left the potential's cell as it was.", "In our tests the cohesive energies of 22 transition metals missed by 0.4 eV per atom on average, and a compound carries its elements' errors in proportion.", "The states at the Fermi level are averaged over about 0.1 eV.", "The formation energy is relative to fcc Ag, trigonal Te and F₂ molecules."], "caution": "Some of these results are doubtful; see the notes after them.", "structure": {"cell": {"a": 8.603}, "sites": [["Ag", "4a", 0, 0, 0], ["Te", "4b", 0.5, 0.5, 0.5], ["F", "24e", 0.269, 0, 0]], "relaxed_in": "r²SCAN", "before_relaxation": {"source": "a calculated one from the Alexandria database", "space_group": "C2/m", "cell": {"a": 8.217, "b": 6.538, "c": 5.495, "beta": 112.67}, "sites": [["Ag", "2a", 0, 0, 0], ["Te", "2d", 0, 0.5, 0.5], ["F", "4i", 0.2446, 0, 0.4405], ["F", "8j", 0.0551, 0.2839, 0.7784]]}}, "values": {"formation_energy_eV_per_atom": -1.866, "energy_above_hull_meV_per_atom": 94, "cohesive_energy_eV_per_atom": 3.17, "band_gap_eV": 0.0, "states_at_fermi_level_per_eV_per_atom": 0.18, "unenhanced_sommerfeld_coefficient_mJ_per_K2_per_mol_of_atoms": 0.42, "density_g_per_cm3": 3.65, "volume_Å3_per_atom": 19.9, "magnetic_order": "none", "formation_energy_with_spin_orbit_eV_per_atom": -1.855, "band_gap_with_spin_orbit_eV": 0.0, "states_at_fermi_level_with_spin_orbit_per_eV_per_atom": 0.18, "dimensions_of_bonding": 3, "is_polar": false, "nearest_neighbours_Å": {"Te–F": 1.99, "Ag–F": 2.31}, "neighbours": {"Ag": "6 F at 2.31 Å [AgF₆ octahedron]", "Te": "6 F at 1.99 Å [TeF₆ octahedron]", "F": "1 Te at 1.99 Å and 1 Ag at 2.31 Å (Te–F–Ag 180°)"}, "lowest_mixture_of_other_formulas": [{"formula": "TeF6", "space_group": "Pnma", "share_of_atoms": 0.438, "formation_energy_eV_per_atom": -2.186, "structure_is_from": "the Materials Project"}, {"formula": "AgTeF5", "space_group": "Pnma", "share_of_atoms": 0.438, "formation_energy_eV_per_atom": -1.963, "structure_is_by_analogy": true}, {"formula": "AgF", "space_group": "P6_3/mmc", "share_of_atoms": 0.125, "formation_energy_eV_per_atom": -1.159, "structure_is_from": "our own calculations"}], "energy_above_that_mixture_meV_per_atom": 94}, "notes_on_the_results": {"notes": ["DFT reaches this structure both by itself and after a learned potential has taken the relaxation's first steps. No distortion of lower symmetry was looked for, except any that an order of spins or orbitals brings, so the crystal may be unstable against one.", "The crystal's relaxation began in space group C2/m with 8 atoms in the primitive cell, and ended within 0.03 Å of the higher symmetry of space group Fm-3m.", "Through its 6 F, Ag shares corners with 6 Te. Through its 6 F, Te shares corners with 6 Ag.", "The AgF in the mixture lies 20 meV per atom below a measured form, which is in space group Fm-3m (COD 9008598).", "Another structure of this formula, one from Alexandria in space group P-31c, lies 8 meV per atom above the crystal.", "No lower state came from starting with parallel or opposed spins.", "In our runs, under 1% of the halogen-rich crystals that began from a measured structure were metals without moments. So the real crystal may distort, split its valences or take moments, and have a gap, though HSE06 seldom opened one in such a metal's own structure."]}, "run_times": {"relaxation_and_ground_state": ["The learned potential PET-MAD, first guess at the structure, which DFT may not use (8 atoms): 21 s on 4 vCPUs (AMD EPYC).", "Our DFT code, r²SCAN single point, 7 runs (8 atoms): from 4 s (128 k-points, light settings) to 15 s (5×5×5 k-mesh, spin-polarised, light settings) on 4 vCPUs (AMD EPYC), summing to 63 s.", "Our DFT code, r²SCAN single point, 2 runs (16 atoms, 64 k-points, spin-polarised, light settings): 10 to 11 s each on 16 vCPUs (AMD EPYC).", "Our DFT code, r²SCAN relaxation, 3 runs (8 atoms): from 6 s (5×5×5 k-mesh, 2 steps) to 16 s (8×8×8 k-mesh, 5 steps) on 16 vCPUs (AMD EPYC), summing to 36 s.", "Our DFT code, r²SCAN relaxation (8 atoms, 100 k-points, 11 steps): 19 s on 4 vCPUs (AMD EPYC).", "Our DFT code, r²SCAN single point with band energies (8 atoms, 300 k-points, bands at 400 k-points): 13 s on 16 vCPUs (AMD EPYC).", "Our DFT code, r²SCAN single point with density of states (8 atoms, 5×5×5 k-mesh, 10×10×10 k-mesh for the density of states): 8 s on 16 vCPUs (AMD EPYC).", "Our DFT code, r²SCAN+SOC single point with density of states (8 atoms, 5×5×5 k-mesh, 10×10×10 k-mesh for the density of states): 25 s on 16 vCPUs (AMD EPYC).", "Together these used 34 vCPU-minutes."]}}